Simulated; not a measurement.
{"formula": "NbCr2", "space_group": "Fd-3m", "property": "the elastic constants, and the bulk, shear and Young's moduli", "method": {"name": "small strains, starting from the crystal as relaxed in MS2", "program": "VASP 6.6.1", "run_in": "MS2", "as_run": ["VASP strained the relaxed crystal, in MS2."], "in_general": "The cell is strained slightly along each independent direction, its atoms are relaxed, and the elastic constants are read from the stresses, in the ground state's own method and magnetic order. The moduli are Hill's means for a dense polycrystal at 0 K. They say how a perfect crystal gives at first, and nothing of when it yields or breaks. Our DFT code, VASP or ABINIT gives the forces and stresses, and our own scripts fit the constants to them. Outside our DFT code they also relax the atoms, and they correct VASP's stress for its cutoff."}, "notes": ["VASP strained the relaxed crystal, in MS2."], "structure": {"origin_choice": 2, "cell": {"a": 6.897}, "sites": [["Nb", "8a", 0.125, 0.125, 0.125], ["Cr", "16d", 0.5, 0.5, 0.5]], "relaxed_in": "MS2", "starting_structure": "a measured one from the Crystallography Open Database"}, "values": {"bulk_modulus_in_GPa": 247, "shear_modulus_in_GPa": 41, "Young's_modulus_in_GPa": 117}, "notes_on_the_results": {"notes": ["Elastic constants in GPa (atoms relaxed under strains of about 2%): C₁₁ = 275, C₁₂ = 232, C₄₄ = 63.3.", "A polycrystal, by Hill's mean: bulk modulus 247 GPa, shear modulus 41.2 GPa, Young's modulus 117 GPa, Poisson's ratio 0.42."]}, "run_times": {"this_calculation": ["The learned potential PET-OMat, finite-difference Hessian to precondition DFT's relaxation, 2 runs (6 atoms): 8 s each on 4 vCPUs (Intel Xeon).", "VASP, MS2 relaxation in a fixed cell for the elastic constants (6 atoms, 14×14×14 k-mesh, 2 steps): 14 min on 32 vCPUs (AMD EPYC).", "VASP, MS2 relaxation in a fixed cell for the elastic constants (6 atoms, 14×14×14 k-mesh, 5 steps): 33 min on 16 vCPUs (AMD EPYC).", "Together these used 16 vCPU-hours."]}}